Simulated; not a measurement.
{"formula": "NiCr3(OH)6Cl2", "space_group": "R-3m", "property": "orbital make-up of the electronic states", "method": {"name": "r²SCAN+U (U = 2.4 eV on Ni and 1 eV on Cr), with Löwdin's projections of the states", "program": "our DFT code", "known_error": "In our tests on eleven compounds of Cr to Ni, VASP's U, which acts on other orbitals than our DFT code's, gave the d states 1 to 9 points more of the valence edge, in one made the lowest empty state another band's, and moved the d states' centre up by up to 0.4 eV and the anion's p down by up to 0.6 in the five where those were compared, while another choice of orbitals often changes a share by 10 to 60% of itself."}, "notes": ["Our DFT code projects the states on free atoms' orbitals, made orthogonal by Löwdin's method, and our own script averages over energy, so counts and shares are approximate.", "A shell's centre is the mean energy of the middle 80% of its filled states, over all its element's atoms, and its marks are the means around their 10% and 90% points. Its count includes its share of the bonds, so a formally empty shell has one too.", "What a shell has below the lowest energy that is counted, as in the 2s bands of N, O and F, is left out, so its count can be short.", "Energies are from the valence-band top, and states are counted down to −12 eV. A shell may have gaps between its marks, so its centre is a mean and needn't be a level. Weight in a distant band can pull a mark far out, and the centre too.", "The U lowers the filled states of the shell that it acts on and raises the empty ones, so these figures depend on its size.", "The shares of the highest filled and the lowest empty state are means over any states that are degenerate with them. Those within 0.3 eV can differ, since a flatter band nearby can outweigh that state.", "The rest of the states lies in shells that aren't named, such as most elements' outer s, or in no orbital, as between the atoms. Most metals' empty p shells aren't projected on, so their neighbours' counts and shares take in part of that weight.", "The remaining notes are on the crystal's structure and ground state.", "In our tests on oxides, the gap in r²SCAN with a U missed measured ones by 0.5 eV on average, and was about as often too wide as too narrow.", "r²SCAN+U can choose the wrong magnetic order, or give one to a crystal that really has none."], "caution": "The crystal's structure or ground state is in some doubt; see the notes after the results.", "values": {"filled_shells": {"Ni 3d": {"electrons_per_atom": 8.2, "centre_eV": -4.21, "lower_mark_eV": -6.9, "upper_mark_eV": -2.8}, "Cr 3d": {"electrons_per_atom": 4.4, "centre_eV": -1.54, "lower_mark_eV": -5.4, "upper_mark_eV": -0.1}, "O 2p": {"electrons_per_atom": 5.1, "centre_eV": -5.65, "lower_mark_eV": -8.5, "upper_mark_eV": -3.3}, "H 1s": {"electrons_per_atom": 0.3, "centre_eV": -8.08, "lower_mark_eV": -9.3, "upper_mark_eV": -5.2}, "Cl 3p": {"electrons_per_atom": 5.6, "centre_eV": -3.73, "lower_mark_eV": -5.0, "upper_mark_eV": -2.9}}, "shares_within_0.3_eV_of_the_valence_band_top_percent": {"Cr 3d": 74, "Cl 3p": 12, "O 2p": 5, "the rest": 8}, "shares_within_0.3_eV_of_the_conduction_band_bottom_percent": {"Ni 3d": 55, "Cr 3d": 27, "O 2p": 9, "H 1s": 1, "the rest": 7}, "shares_of_the_highest_filled_state_percent": {"Cr 3d": 74, "Cl 3p": 12, "O 2p": 7, "the rest": 6}, "shares_of_the_lowest_empty_state_percent": {"Ni 3d": 82, "O 2p": 8, "H 1s": 3, "Cl 3p": 1, "the rest": 6}, "other_spins_edge_below_the_valence_band_top_eV": 2.25, "other_spins_edge_above_the_conduction_band_bottom_eV": 0.32, "top_and_bottom_have_opposite_spins": false}, "structure": {"cell": {"a": 7.132, "c": 13.799}, "sites": [["Ni", "3a", 0, 0, 0], ["Cr", "9d", 0.5, 0, 0.5], ["O", "18h", 0.1246, 0.8754, 0.1023], ["H", "18h", 0.1377, 0.8623, 0.5951], ["Cl", "6c", 0, 0, 0.3136]], "relaxed_in": "r²SCAN+U (U = 2.4 eV on Ni and 1 eV on Cr)", "starting_structure": "a calculated one from the Open Quantum Materials Database"}, "ground_state": {"method": "r²SCAN+U", "program": "our DFT code", "energy_above_hull_meV_per_atom": 59, "magnetic_order": "ferrimagnetic"}, "notes_on_the_results": {"notes": ["The remaining notes are on the crystal's structure and ground state.", "The lowest calculated mixture of competing phases rests on the fitted energy of Ni, with which that metal's compounds are usually off by 0.1 eV for each of its atoms, and seldom by over 0.3. Alloys and other metal-rich compounds of Ni are left out in r²SCAN+U, and one of them might lower the mixture.", "The electrons with a U may settle in several states, and this is the lowest that a search found in this cell."]}, "run_times": {"this_property": ["Our DFT code, r²SCAN+U single point with density of states (18 atoms, 5×5×5 k-mesh, 10×10×10 k-mesh for the density of states, spin-polarised): 35 s on 16 vCPUs (Intel Xeon)."]}}